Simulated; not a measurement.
{"material": "ZnO with Ce on 4.17% of the cation sites and compensating vacancies on 4.17% of the cation sites, stress-free", "wanted": "its permittivity, stiffness and piezoelectric constants", "series": ["ZnO with 2 X on cation sites and 2 cation vacancies, in a cell of 48 formula units, stress-free: the element X changes", "ZnO with n Ce on cation sites and n cation vacancies, in a cell of 48 formula units, stress-free: the number n changes"], "method": "Plane-wave PAW DFT in our DFT code, at 0 K, in a neutral periodic cell of 48 formula units, Zn44Ce2O48, with a smooth cutoff centred at 570 eV (510 in HSE06). Structures were searched with the learned potential PET-MAD, and relaxed on the forces of r²SCAN+rVV10. The cations are in one fixed quasi-random arrangement. Vacancies and guest anions are on the lowest sites that a search of the stress-free phase found. The cell's a and c are relaxed, and it keeps its hexagonal shape. Values in r²SCAN, PBEsol, LDA and HSE06 are each relaxed again in that functional, on its own lattice. Gaps are between the last filled and the first empty level on four k-points that include Γ, after a search for lower electronic states. Optical permittivities and Born charges are by perturbation theory, on k-points that our DFT code refines. The ions' harmonic response, the stiffness and the Berry phases are by finite differences on a shifted 2×2×2 k-mesh, and in HSE06 on those four points.", "definitions": "Permittivities are relative and at fixed strain, stiffnesses are at fixed field, and piezoelectric constants are the proper ones. All are those of one domain, with no part from moving walls, hopping defects or a change of phase. Axis 3 is c, from a cation to the anion that it bonds along c, and the tensors are averaged about it. d33f = e33/C33 and e31f = e31 − e33·C13/C33 are a clamped film's, kt² = e33²/(e33² + ε₀·ε33·C33), and the sound speed is the longitudinal one at open circuit. The effective polar frequency is that at which one vibration with all the Born charges' strength would give the ions' part of the permittivity. The shifts are means along axis 3, for a field or a strain along it, and linearity is tested only there. Coordinations are Hoppe's effective ones.", "known_errors": ["Mean errors of r²SCAN+rVV10 against measurements at room temperature, with marks that were set beforehand: undoped wurtzites' stiffness, 5% on 15 values (mark 10%); undoped wurtzites' piezoelectric constants, 17% on 6 values (mark 20%); undoped wurtzites' static permittivity, 8% on 5 values (mark 15%); d33 in wurtzite alloys other than AlScN, 57% on 4 values (mark 30%), which misses; their gain in d33, 37% on 6 changes with doping (mark 50%); wurtzites' optical permittivity, 12% on 11 values (mark 10%) and 37% on 5 changes with doping (mark 50%), which misses.", "For ZnO and its alloys alone, the sizes were off by these amounts: static permittivity +12 to +18% (2 values); constants e +9 to +43% (3 values); constants d +71 to +122% (2 values); stiffness −19 to +14% (5 values); optical permittivity +13 to +20% (7 values).", "Most alloys' measured values are films' or resonators', and laboratories differ by up to about half, so that error may not all be the method's. Strained films, GaN's piezoelectric constants and hosts other than AlN, GaN and ZnO weren't checked against measurements.", "Against denser k-meshes, in three alloys, the semilocal permittivities, stiffnesses and e33 moved by 0.2% at most, and the shears' e by under 2%.", "In 8 polar cells VASP, along our DFT code's patterns of shifts, differed on average by 12.6% in the ions' part of ε33, 1.2% in e33 and 0.3% in C33.", "In 12 nitride alloys, the standard deviation between two or three quasi-random arrangements was 0 to 8% in e33, 1 to 12% in d33f and 0 to 5% in ε33."], "phases": {"wurtzite": {"static_permittivity_33": {"r²SCAN+rVV10": 11.0, "r²SCAN": 11.19, "PBEsol": 12.15, "LDA": 11.37, "HSE06": 10.88}, "static_permittivity_11": {"r²SCAN+rVV10": 10.32, "r²SCAN": 10.46, "PBEsol": 11.35, "LDA": 10.72, "HSE06": 10.05}, "optical_permittivity_33": {"r²SCAN+rVV10": 4.53, "r²SCAN": 4.48, "PBEsol": 5.22, "LDA": 5.11, "HSE06": 3.86}, "optical_permittivity_11": {"r²SCAN+rVV10": 4.4, "r²SCAN": 4.36, "PBEsol": 5.08, "LDA": 4.95, "HSE06": 3.76}, "e33_C_per_m2": {"r²SCAN+rVV10": 1.16, "r²SCAN": 1.08, "PBEsol": 1.07, "LDA": 1.16, "HSE06": 0.91}, "e31_C_per_m2": {"r²SCAN+rVV10": -0.69, "r²SCAN": -0.66, "PBEsol": -0.65, "LDA": -0.67, "HSE06": -0.66}, "e15_C_per_m2": {"r²SCAN+rVV10": -0.54, "r²SCAN": -0.52, "PBEsol": -0.5, "LDA": -0.53, "HSE06": -0.5}, "d33_pm_per_V": {"r²SCAN+rVV10": 11.7, "r²SCAN": 10.7, "PBEsol": 10.9, "LDA": 11.0, "HSE06": 8.8}, "d31_pm_per_V": {"r²SCAN+rVV10": -6.3, "r²SCAN": -5.7, "PBEsol": -5.9, "LDA": -5.9, "HSE06": -5.0}, "d15_pm_per_V": {"r²SCAN+rVV10": -15.4, "r²SCAN": -14.2, "PBEsol": -14.3, "LDA": -14.4, "HSE06": -12.4}, "d33f_pm_per_V": {"r²SCAN+rVV10": 5.45, "r²SCAN": 5.11, "PBEsol": 5.22, "LDA": 5.17, "HSE06": 4.35}, "e31f_C_per_m2": {"r²SCAN+rVV10": -1.27, "r²SCAN": -1.18, "PBEsol": -1.16, "LDA": -1.25, "HSE06": -1.07}, "thickness_coupling_kt2_percent": {"r²SCAN+rVV10": 6.1, "r²SCAN": 5.3, "PBEsol": 4.9, "LDA": 5.6, "HSE06": 4.0}, "C33_GPa": {"r²SCAN+rVV10": 212, "r²SCAN": 211, "PBEsol": 206, "LDA": 225, "HSE06": 210}, "C11_GPa": {"r²SCAN+rVV10": 191, "r²SCAN": 191, "PBEsol": 184, "LDA": 200, "HSE06": 193}, "C12_GPa": {"r²SCAN+rVV10": 118, "r²SCAN": 113, "PBEsol": 109, "LDA": 122, "HSE06": 107}, "C13_GPa": {"r²SCAN+rVV10": 106, "r²SCAN": 102, "PBEsol": 99, "LDA": 111, "HSE06": 94}, "C44_GPa": {"r²SCAN+rVV10": 35, "r²SCAN": 37, "PBEsol": 35, "LDA": 37, "HSE06": 40}, "sound_speed_along_c_km_per_s": {"r²SCAN+rVV10": 6.25, "r²SCAN": 6.23, "PBEsol": 6.12, "LDA": 6.31, "HSE06": 6.2}, "gap_eV": {"r²SCAN+rVV10": 1.36, "r²SCAN": 1.34, "PBEsol": 0.94, "LDA": 1.04, "HSE06": 2.66}, "lattice_constants_A": {"r²SCAN+rVV10": [3.217, 5.23], "r²SCAN": [3.228, 5.246], "PBEsol": [3.221, 5.243], "LDA": [3.179, 5.183], "HSE06": [3.243, 5.253]}, "what_explains_them_in_r²SCAN+rVV10": {"c_over_a": 1.626, "mean_u": 0.3729, "least_and_most_buckling_of_a_column_A": [0.64, 0.8], "volume_per_cation_site_A3": 23.43, "density_g_per_cm3": 5.795, "by_element": {"Zn": {"coordination": 4.0, "bond_A": 1.965, "bader_charge_e": 1.29, "born_charge_11_33_e": [2.08, 2.14], "shift_against_O_pm_per_MV_per_cm": 0.36, "shift_against_O_pm_per_percent_of_strain": 1.3}, "Ce": {"coordination": 5.0, "bond_A": 2.239, "bader_charge_e": 2.35, "born_charge_11_33_e": [4.7, 5.27], "shift_against_O_pm_per_MV_per_cm": 0.6, "shift_against_O_pm_per_percent_of_strain": 0.52}, "O": {"coordination": 3.8, "bond_A": 1.972, "bader_charge_e": -1.28, "born_charge_11_33_e": [-2.1, -2.18]}}, "largest_shear_stress_that_the_held_shape_leaves_GPa": 0.9, "vacancies'_and_guest_anions'_sites": [{"what": "cation vacancy", "bonded_sites": ["O", "O", "O", "O"], "nearest_dopant_A": 3.2, "nearest_vacancy_A": 3.2}, {"what": "cation vacancy", "bonded_sites": ["O", "O", "O", "O"], "nearest_dopant_A": 3.2, "nearest_vacancy_A": 3.2}], "effective_polar_frequency_11_33_per_cm": [353, 350], "ions'_part_of_the_permittivity_33": {"linear": 6.47, "between fields of ±1 MV/cm": 6.47}, "with_the_ions_clamped": {"e33_C_per_m2": -0.67, "C33_GPa": 311}, "ions'_part_of_e33_C_per_m2": {"linear": 1.82, "between strains of ±0.5%": 1.82}}}}, "changes": {"from": "ZnO, stress-free", "the wurtzite phase's static permittivity along c": {"r²SCAN+rVV10": 1.48, "r²SCAN": 1.54, "PBEsol": 1.29, "LDA": 1.26, "HSE06": 1.84, "methods_agree_on_the_sign": "yes"}, "the wurtzite phase's e33, in C/m²": {"r²SCAN+rVV10": -0.17, "r²SCAN": -0.18, "PBEsol": -0.18, "LDA": -0.16, "HSE06": -0.25, "methods_agree_on_the_sign": "yes"}, "the wurtzite phase's d33 with its plane clamped, in pm/V": {"r²SCAN+rVV10": -0.5, "r²SCAN": -0.6, "PBEsol": -0.53, "LDA": -0.34, "HSE06": -0.95, "methods_agree_on_the_sign": "yes"}, "the wurtzite phase's thickness coupling kt², in %": {"r²SCAN+rVV10": -2.5, "r²SCAN": -2.5, "PBEsol": -2.0, "LDA": -1.9, "HSE06": -3.1, "methods_agree_on_the_sign": "yes"}, "the wurtzite phase's C33, in GPa": {"r²SCAN+rVV10": -11, "r²SCAN": -10, "PBEsol": -11, "LDA": -14, "HSE06": -9, "methods_agree_on_the_sign": "yes"}}, "r²SCAN+rVV10_structure_of_the_wurtzite_phase": {"cell_A": [[9.65, 0.0, 0.0], [0.0, 11.142, 0.0], [0.0, 0.0, 10.46]], "fractional_positions": {"Zn": "0.9971 0.0067 0.9993; 0.1680 0.2534 0.9932; 0.9987 0.1752 0.2479; 0.1606 0.4206 0.2506; 0.0130 0.0015 0.4968; 0.1759 0.2495 0.4949; 0.0021 0.1711 0.7468; 0.1700 0.4166 0.7434; 0.0008 0.5047 0.9982; 0.1611 0.7543 0.9960; 0.9875 0.6724 0.2543; 0.1618 0.9238 0.2455; 0.0082 0.5048 0.4973; 0.0121 0.6706 0.7456; 0.1635 0.9214 0.7554; 0.3309 0.0082 0.9937; 0.4985 0.2512 0.9940; 0.3283 0.1756 0.2528; 0.4968 0.4154 0.2482; 0.5021 0.2463 0.4963; 0.3355 0.1594 0.7332; 0.5002 0.4147 0.7515; 0.3311 0.4990 0.0001; 0.4978 0.7542 0.9882; 0.3044 0.6686 0.2412; 0.4879 0.9400 0.2407; 0.3436 0.5052 0.4936; 0.3364 0.6601 0.7579; 0.5096 0.9224 0.7570; 0.6695 0.0065 0.0001; 0.8324 0.2555 0.9993; 0.6660 0.1731 0.2507; 0.8289 0.4252 0.2493; 0.6680 0.9922 0.4953; 0.8386 0.2462 0.4982; 0.6702 0.1697 0.7455; 0.8389 0.4209 0.7543; 0.6644 0.5088 0.0014; 0.8282 0.7515 0.0000; 0.8339 0.9237 0.2504; 0.6792 0.4835 0.5134; 0.8747 0.7560 0.5110; 0.6663 0.6731 0.7329; 0.8367 0.9219 0.7512", "Ce": "0.3364 0.8321 0.5273; 0.6176 0.6933 0.3065", "O": "0.9955 0.0080 0.1867; 0.1636 0.2569 0.1814; 0.0060 0.1674 0.4354; 0.1760 0.4203 0.4376; 0.0027 0.0038 0.6859; 0.1696 0.2502 0.6845; 0.9982 0.1717 0.9355; 0.1653 0.4206 0.9328; 0.9965 0.5063 0.1861; 0.1497 0.7580 0.1825; 0.0174 0.6652 0.4341; 0.1742 0.9176 0.4299; 0.0034 0.5033 0.6878; 0.1812 0.7561 0.6873; 0.9961 0.6710 0.9357; 0.1638 0.9221 0.9400; 0.3228 0.0121 0.1804; 0.4995 0.2523 0.1825; 0.3391 0.1728 0.4335; 0.5120 0.4175 0.4365; 0.3372 0.9887 0.6835; 0.5022 0.2502 0.6859; 0.3329 0.1710 0.9257; 0.5000 0.4205 0.9401; 0.3305 0.5024 0.1877; 0.4701 0.7672 0.1732; 0.3834 0.6636 0.4141; 0.5292 0.8854 0.4147; 0.3376 0.5009 0.6830; 0.4916 0.7571 0.6886; 0.3283 0.6674 0.9420; 0.5007 0.9244 0.9412; 0.6658 0.0059 0.1877; 0.8303 0.2578 0.1876; 0.6713 0.1613 0.4383; 0.8434 0.4122 0.4368; 0.6702 0.0020 0.6841; 0.8358 0.2550 0.6871; 0.6680 0.1707 0.9344; 0.8307 0.4229 0.9424; 0.6590 0.5141 0.1944; 0.8149 0.7547 0.1927; 0.7053 0.6552 0.4763; 0.8433 0.9166 0.4383; 0.6678 0.4996 0.6976; 0.8422 0.7555 0.6955; 0.6630 0.6721 0.9298; 0.8328 0.9196 0.9398"}}, "run_times": ["one phase's search with PET-MAD, and its r²SCAN+rVV10 relaxations in our DFT code, 2 runs (94 atoms): 683 to 2,022 s each on 8 vCPUs (Intel Xeon).", "r²SCAN+rVV10 relaxations and responses to fields and strains, for 1 phase, in our DFT code (94 atoms): 2,826 s on 16 vCPUs (AMD EPYC).", "the phases relaxed again in r²SCAN, in our DFT code, with steps from PET-MAD (94 atoms): 62 s on 8 vCPUs (Intel Xeon).", "r²SCAN relaxations and responses to fields and strains, for 1 phase, in our DFT code (94 atoms): 1,930 s on 16 vCPUs (AMD EPYC).", "the phases relaxed again in PBEsol, in our DFT code, with steps from PET-MAD (94 atoms): 107 s on 8 vCPUs (Intel Xeon).", "PBEsol relaxations and responses to fields and strains, for 1 phase, in our DFT code (94 atoms): 83 s on one H100.", "the phases relaxed again in LDA, in our DFT code, with steps from PET-MAD (94 atoms): 104 s on 8 vCPUs (Intel Xeon).", "LDA relaxations and responses to fields and strains, for 1 phase, in our DFT code (94 atoms): 1,862 s on 16 vCPUs (AMD EPYC).", "HSE06 relaxations and responses to fields and strains, for 1 phase, in our DFT code (94 atoms): 8,033 s on 16 vCPUs (AMD EPYC)."]}